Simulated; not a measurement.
{"material": "amorphous SiO₂/largely crystalline HfO₂ with an oxide layer of 75% Ta and 25% Gd", "family": "dipole layers between amorphous silica and largely crystalline hafnia", "design": {"dopant": "Gd", "codopant": "Ta", "share": 75}, "added_cations_1e14_per_cm2": {"Gd": 1.81, "Ta": 5.44}, "method": "Learned potentials made this structure. NEP89 quenched the two films, and PET-MAD relaxed them, and then, with every mass set to 25 u, melted the middle of the stack at 5000 K, held it at 3200 K for 4.5 ps, cooled it to 1400 K in 9 ps and then to 100 K, and relaxed it. r²SCAN in VASP at 420 eV (PAW, Γ point, dipole correction) then relaxed it for up to 12 steps, towards 0.12 eV/Å. Atoms tagged 0 stayed where the potentials put them, and those tagged 2 moved as one body. A threshold shift is the vacuum step of a blank, which is the same stack with a layer of HfO₂, less this stack's. The learned potential is poor for open 4f shells, so it melted Y in place of Gd, and only the DFT relaxation tells the two apart. There Gd is trivalent, with its 4f electrons held in the core, so their levels are left out of the gap. Our DFT code has no PAW file of Eu, Gd or Yb with 4f in the core, so VASP calculated these cells. The undoped ones are our DFT code's.", "check_against_measurements": "This method missed its check: for six elements, differences between mean shifts were 0.32 V off, where 0.25 was allowed and predicting no change gives 0.44. That supports a large change's direction, and not its size. The other quantities are unchecked. Measured with Gd alone, in other stacks: about −0.35 V from a cap of unknown dose, though +0.11 V without the gate's silicon overlayer (Caraveo-Frescas et al., Applied Physics Letters, 2012).", "limits": "There is no silicon channel, gate metal or fixed charge, and the layer was put at the interface by hand. The potentials have no explicit long-range electrostatics. PET-MAD's energies favour large dipoles more than r²SCAN's do, so it probably exaggerates differences between layers. The slab's free faces can set its gap. The melt's height is fixed by an assumed volume for each oxide, which the added thickness mostly repeats.", "note": "This is one small glass. Its step scatters from glass to glass by 0.6 to 1.2 V, depending on the layer, so only the mean of many is a prediction. A state's shares are of its weight inside VASP's PAW spheres, and another division would give other shares.", "zero_of_the_shifts": "The blank only adds HfO₂ to HfO₂, which should shift nothing, yet its vacuum step lies 0.26 ± 0.05 V from that of the stack with no layer, for an unknown cause. So the zero of these shifts is unsure by about that much, and those from the blank were mostly more negative than the measured ones. This layer's mean shift is negative from the blank and positive from the stack with no layer, so the calculation doesn't show which way it moves a threshold.", "threshold_shift_of_all_cells_V": {"mean": -0.2, "standard_error": 0.069, "cells": 125, "mean_from_the_stack_with_no_layer": 0.067}, "r2SCAN": {"vacuum_step_hafnia_less_silica_eV": -0.81, "slab_gap_eV": 3.769, "highest_filled_state_shares": {"O": 0.92, "Si": 0.0, "Hf": 0.04, "Ta": 0.04, "Gd": 0.01}, "lowest_empty_state_shares": {"O": 0.15, "Si": 0.0, "Hf": 0.17, "Ta": 0.68, "Gd": 0.01}, "threshold_shift_V": 0.013, "largest_force_left_eV_per_angstrom": 0.216, "dopants": {"Gd": {"effective_coordination_number": 4.74, "oxygen_bond_angstrom": 2.261, "share_of_its_oxygens_on_Si": 0.22, "share_of_its_oxygens_on_Hf": 0.78}, "Ta": {"effective_coordination_number": 4.91, "oxygen_bond_angstrom": 1.941, "share_of_its_oxygens_on_Si": 0.0, "share_of_its_oxygens_on_Hf": 0.8}}, "Si_O_Si_bridges": 46, "oxygens_on_one_Si": 4, "O_O_bonds": 0}, "structure_from_the_learned_potentials": {"cell_angstrom": [10.5, 10.5, 30.0], "elements": "O Si O O Si O O O Si O O O Si Si O O Si O O Si Si Si O O O O O O O Si Si O O Si O Si Si O Si O O O O O O O Si O O Si O Si O Si O Si O O O Si O O O Si O O Si Si O O O O O O Hf O O Hf O Hf O Hf O O Hf O O O O O O Hf O O Hf Hf O O Hf O Hf O O O O O O Hf Hf Hf O Hf O Hf Hf O Hf O O O O Hf O O O Hf Hf O O Hf O O O Hf O O Hf O O O Hf O O O O O O Ta O Ta Gd O O O O O Gd Ta O O O O O Ta Ta O O O O Ta", "tags": "11101001111001111000000001101101110011010000100011111010011010010000101122212222121121212211212111112211211111222112112211221221122212111222122111111111111111111111111111", "positions_angstrom": [[0.525, 8.711, 12.611], [9.683, 9.557, 12.18], [5.954, 6.14, 9.382], [5.727, 4.44, 7.561], [4.272, 8.198, 11.884], [9.86, 3.636, 6.161], [4.069, 10.345, 7.9], [7.608, 7.753, 10.662], [0.751, 1.38, 13.207], [6.994, 3.877, 9.918], [7.742, 6.363, 13.078], [3.89, 1.062, 5.557], [5.192, 7.603, 6.345], [5.706, 2.404, 11.324], [1.098, 4.536, 10.32], [3.209, 5.764, 9.375], [1.594, 5.921, 9.551], [2.062, 2.992, 5.91], [9.553, 6.292, 6.319], [6.739, 4.906, 8.718], [4.602, 10.347, 6.354], [10.162, 10.208, 6.787], [0.714, 2.523, 8.097], [4.682, 3.587, 5.473], [3.867, 2.398, 7.816], [8.367, 8.844, 12.868], [2.065, 0.779, 12.499], [0.279, 1.008, 5.99], [8.806, 2.103, 9.246], [8.488, 8.634, 9.616], [3.622, 2.554, 6.196], [1.212, 7.084, 10.63], [5.774, 3.846, 12.138], [7.327, 7.71, 12.267], [6.201, 0.14, 6.522], [4.479, 6.776, 9.189], [1.366, 7.318, 12.252], [0.543, 1.938, 10.513], [4.22, 1.172, 8.842], [3.143, 0.808, 10.042], [7.399, 4.626, 5.585], [4.439, 8.884, 5.647], [8.222, 4.952, 8.032], [5.248, 6.187, 5.55], [5.417, 1.823, 9.757], [1.017, 6.368, 8.027], [5.783, 4.693, 5.968], [9.318, 7.638, 8.655], [0.674, 6.208, 13.176], [0.358, 3.409, 11.24], [4.504, 1.723, 12.156], [3.402, 0.654, 11.648], [9.922, 0.577, 12.644], [8.778, 4.847, 6.485], [5.929, 3.466, 15.275], [7.301, 9.563, 7.025], [8.658, 9.953, 6.246], [0.726, 2.988, 12.78], [4.063, 9.759, 12.053], [10.303, 7.266, 7.411], [7.282, 1.921, 11.474], [10.142, 0.188, 8.341], [4.367, 7.405, 7.716], [8.14, 2.882, 10.48], [7.586, 9.566, 8.627], [0.325, 8.695, 6.757], [10.347, 1.604, 9.108], [0.586, 2.57, 6.482], [9.262, 3.757, 11.254], [6.732, 8.081, 6.622], [9.445, 9.53, 10.577], [4.336, 7.921, 10.295], [8.724, 9.549, 22.512], [5.224, 6.826, 22.712], [1.725, 8.3, 24.098], [8.316, 9.409, 18.282], [3.466, 1.904, 24.521], [10.471, 0.464, 22.991], [5.218, 4.297, 22.515], [10.471, 5.713, 22.998], [10.223, 8.232, 19.888], [5.226, 8.299, 24.102], [6.808, 8.132, 19.911], [6.923, 7.8, 17.018], [6.972, 0.462, 22.999], [0.056, 2.815, 17.159], [6.97, 1.902, 24.527], [8.739, 6.109, 18.698], [10.474, 9.595, 24.465], [1.722, 6.826, 22.71], [0.171, 0.038, 17.551], [8.712, 4.342, 20.378], [1.721, 1.576, 22.706], [0.305, 5.407, 16.464], [8.718, 3.049, 24.102], [0.075, 7.033, 18.114], [6.923, 0.126, 20.846], [5.255, 6.022, 19.25], [8.736, 9.645, 20.267], [3.76, 0.361, 20.889], [1.719, 3.048, 24.099], [6.978, 9.596, 24.475], [3.465, 2.976, 20.722], [7.293, 1.229, 17.163], [3.474, 7.156, 24.521], [1.934, 0.478, 19.346], [6.909, 2.984, 20.832], [5.291, 4.273, 20.439], [0.431, 9.858, 15.846], [1.622, 4.193, 20.458], [10.471, 1.901, 24.523], [3.472, 5.713, 22.996], [8.723, 6.826, 22.711], [1.536, 9.239, 20.344], [0.22, 1.548, 18.858], [8.721, 1.579, 22.709], [6.955, 1.703, 19.3], [10.472, 5.446, 20.897], [3.476, 9.598, 24.473], [10.476, 7.153, 24.526], [8.796, 9.908, 15.47], [3.352, 6.808, 19.049], [5.23, 9.546, 22.516], [5.222, 1.575, 22.713], [8.356, 4.496, 14.756], [8.725, 8.3, 24.099], [6.971, 5.711, 23.0], [10.448, 3.02, 20.295], [2.064, 2.957, 18.712], [3.471, 0.462, 22.996], [6.962, 4.344, 24.476], [1.728, 9.547, 22.512], [3.394, 8.252, 20.617], [5.218, 3.05, 24.101], [6.385, 5.146, 17.186], [1.771, 8.046, 18.584], [5.166, 9.351, 20.357], [8.713, 4.298, 22.518], [6.976, 7.152, 24.527], [1.719, 4.297, 22.516], [6.575, 4.707, 13.712], [10.464, 4.344, 24.472], [3.467, 4.347, 24.473], [8.104, 3.426, 18.67], [0.01, 0.065, 20.899], [5.727, 7.853, 12.525], [5.112, 5.797, 14.603], [7.458, 9.853, 16.702], [2.992, 3.807, 16.064], [6.932, 6.749, 18.525], [7.802, 3.353, 16.538], [7.058, 5.485, 20.83], [3.696, 6.068, 17.166], [3.323, 5.508, 20.744], [0.757, 1.039, 14.77], [10.298, 7.871, 16.324], [9.674, 6.257, 14.646], [3.64, 1.607, 19.356], [2.484, 9.359, 15.961], [5.57, 9.892, 16.0], [5.28, 0.396, 18.972], [1.517, 5.432, 18.679], [2.979, 7.448, 12.536], [4.747, 4.865, 16.148], [1.464, 4.065, 17.119], [4.387, 8.591, 18.342], [5.149, 2.925, 18.865], [3.482, 1.093, 17.383], [8.849, 1.028, 19.432], [3.966, 9.857, 16.948]]}, "structure_after_r2SCAN": {"cell_angstrom": [10.5, 10.5, 30.0], "elements": "O Si O O Si O O O Si O O O Si Si O O Si O O Si Si Si O O O O O O O Si Si O O Si O Si Si O Si O O O O O O O Si O O Si O Si O Si O Si O O O Si O O O Si O O Si Si O O O O O O Hf O O Hf O Hf O Hf O O Hf O O O O O O Hf O O Hf Hf O O Hf O Hf O O O O O O Hf Hf Hf O Hf O Hf Hf O Hf O O O O Hf O O O Hf Hf O O Hf O O O Hf O O Hf O O O Hf O O O O O O Ta O Ta Gd O O O O O Gd Ta O O O O O Ta Ta O O O O Ta", "tags": "11101001111001111000000001101101110011010000100011111010011010010000101122212222121121212211212111112211211111222112112211221221122212111222122111111111111111111111111111", "positions_angstrom": [[0.327, 8.63, 12.689], [9.582, 9.601, 12.183], [5.945, 6.125, 9.396], [5.727, 4.44, 7.561], [4.248, 8.301, 11.841], [9.86, 3.636, 6.161], [4.069, 10.345, 7.9], [7.564, 7.774, 10.621], [0.77, 1.348, 13.156], [7.019, 3.846, 9.877], [7.745, 6.47, 13.0], [3.89, 1.062, 5.557], [5.192, 7.603, 6.345], [5.648, 2.469, 11.296], [1.071, 4.571, 10.317], [3.204, 5.769, 9.387], [1.589, 5.945, 9.55], [2.062, 2.992, 5.91], [9.553, 6.292, 6.319], [6.739, 4.906, 8.718], [4.602, 10.347, 6.354], [10.162, 10.208, 6.787], [0.714, 2.523, 8.097], [4.682, 3.587, 5.473], [3.867, 2.398, 7.816], [8.17, 9.032, 12.779], [2.029, 0.655, 12.423], [0.279, 1.008, 5.99], [8.797, 2.05, 9.299], [8.488, 8.638, 9.608], [3.622, 2.554, 6.196], [1.208, 7.145, 10.593], [5.712, 3.963, 11.982], [7.25, 7.798, 12.217], [6.201, 0.14, 6.522], [4.479, 6.776, 9.189], [1.33, 7.362, 12.214], [0.564, 1.956, 10.497], [4.22, 1.172, 8.842], [3.105, 0.851, 10.002], [7.399, 4.626, 5.585], [4.439, 8.884, 5.647], [8.222, 4.952, 8.032], [5.248, 6.187, 5.55], [5.423, 1.799, 9.758], [1.017, 6.368, 8.027], [5.783, 4.693, 5.968], [9.318, 7.638, 8.655], [0.765, 6.135, 13.062], [0.375, 3.416, 11.238], [4.381, 1.879, 12.11], [3.387, 0.71, 11.602], [9.898, 0.619, 12.6], [8.778, 4.847, 6.485], [6.017, 3.457, 15.006], [7.301, 9.563, 7.025], [8.658, 9.953, 6.246], [0.796, 2.962, 12.756], [4.216, 9.885, 11.938], [10.303, 7.266, 7.411], [7.217, 1.97, 11.534], [10.142, 0.188, 8.341], [4.367, 7.405, 7.716], [8.128, 2.86, 10.514], [7.586, 9.566, 8.627], [0.325, 8.695, 6.757], [10.347, 1.604, 9.108], [0.586, 2.57, 6.482], [9.266, 3.723, 11.281], [6.732, 8.081, 6.622], [9.457, 9.518, 10.57], [4.308, 7.938, 10.272], [8.822, 9.528, 22.179], [5.323, 6.805, 22.379], [1.824, 8.28, 23.764], [8.314, 9.448, 18.045], [3.565, 1.884, 24.188], [10.57, 0.443, 22.658], [5.316, 4.276, 22.182], [10.57, 5.692, 22.665], [10.27, 8.199, 19.597], [5.325, 8.279, 23.769], [6.905, 8.083, 19.638], [7.075, 7.734, 16.768], [7.071, 0.441, 22.666], [0.09, 2.695, 16.922], [7.069, 1.881, 24.193], [8.839, 6.018, 18.452], [10.573, 9.575, 24.132], [1.821, 6.805, 22.376], [0.266, -0.091, 17.41], [8.825, 4.292, 20.069], [1.82, 1.556, 22.372], [0.277, 5.285, 16.235], [8.817, 3.028, 23.769], [0.173, 6.914, 17.951], [6.994, 0.093, 20.522], [5.336, 5.958, 19.005], [8.816, 9.625, 19.978], [3.953, 0.387, 20.571], [1.817, 3.027, 23.766], [7.076, 9.575, 24.142], [3.576, 2.984, 20.385], [7.391, 1.169, 16.846], [3.572, 7.135, 24.188], [2.07, 0.402, 19.098], [6.98, 2.926, 20.504], [5.402, 4.195, 20.128], [0.576, 9.738, 15.716], [1.731, 4.148, 20.147], [10.569, 1.88, 24.189], [3.571, 5.692, 22.663], [8.822, 6.806, 22.378], [1.614, 9.176, 20.051], [0.327, 1.469, 18.638], [8.82, 1.558, 22.376], [7.054, 1.642, 18.971], [10.581, 5.43, 20.557], [3.575, 9.577, 24.14], [10.574, 7.133, 24.193], [8.976, 9.757, 15.24], [3.468, 6.781, 18.795], [5.328, 9.526, 22.183], [5.321, 1.554, 22.379], [8.435, 4.503, 14.468], [8.824, 8.279, 23.766], [7.07, 5.691, 22.667], [10.547, 2.994, 20.018], [2.124, 2.871, 18.429], [3.57, 0.442, 22.662], [7.06, 4.323, 24.143], [1.827, 9.526, 22.179], [3.5, 8.261, 20.333], [5.317, 3.029, 23.768], [6.495, 5.097, 16.951], [1.855, 7.944, 18.376], [5.271, 9.325, 20.04], [8.811, 4.278, 22.185], [7.074, 7.131, 24.194], [1.817, 4.276, 22.182], [6.63, 4.749, 13.528], [10.562, 4.323, 24.139], [3.566, 4.326, 24.14], [8.187, 3.379, 18.388], [0.114, 0.036, 20.571], [5.662, 7.872, 12.5], [5.176, 5.81, 14.426], [7.56, 9.777, 16.404], [3.053, 3.782, 15.808], [7.027, 6.663, 18.283], [7.967, 3.267, 16.234], [7.169, 5.437, 20.51], [3.81, 6.052, 16.929], [3.374, 5.503, 20.457], [0.821, 0.973, 14.704], [10.446, 7.793, 16.195], [9.696, 6.319, 14.485], [3.746, 1.575, 19.02], [2.614, 9.267, 15.76], [5.681, 9.811, 15.673], [5.374, 0.314, 18.582], [1.615, 5.341, 18.37], [2.903, 7.687, 12.519], [4.827, 4.815, 15.939], [1.494, 3.969, 16.842], [4.51, 8.524, 18.073], [5.255, 2.878, 18.531], [3.566, 1.075, 17.066], [8.939, 1.014, 19.179], [4.117, 9.824, 16.695]]}, "run_times": ["melt and quench of 2 cells with the learned potential PET-MAD, 64 runs (170 atoms): 2,797 to 6,468 s each on 4 vCPUs (AMD EPYC, Intel Xeon).", "r²SCAN relaxation in VASP, 127 runs (170 atoms): 1,144 to 11,300 s each on 16 vCPUs (AMD EPYC, Intel Xeon).", "HSE06 single point in VASP, 4 runs (170 atoms): 1,618 to 2,633 s each on 16 vCPUs (AMD EPYC)."]}